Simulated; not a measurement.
{"formula": "Hf4Ni3Ir", "space_group": "Pm", "property": "Mössbauer parameters", "of": {"nucleus": "193Ir"}, "method": {"name": "r²SCAN", "program": "dft", "known_error": "These runs use's own PAW data, which differ from the ground state's."}, "notes": ["Spin–orbit coupling is left out, which can move the gradients at and beside Hf and Ir. In our tests it moved some heavy elements' by next to nothing, and Bi's in Bi₂Se₃ by over half.", "Where the asymmetry is near 1, the signs and Vzz's axis say little."], "structure": {"cell": {"a": 5.119, "b": 4.19, "c": 6.204, "beta": 90.08}, "sites": [["Hf", "1a", 0, 0, 0], ["Hf", "1a", 0.2211, 0, 0.505], ["Hf", "1b", 0.4999, 0.5, 0.1361], ["Hf", "1b", 0.7141, 0.5, 0.6477], ["Ni", "1a", 0.5021, 0, 0.8574], ["Ni", "1a", 0.6996, 0, 0.3735], ["Ni", "1b", 0.2141, 0.5, 0.7816], ["Ir", "1b", 0.0101, 0.5, 0.2826]], "relaxed_in": "r²SCAN", "starting_structure": "a guess, made by putting other elements into another crystal's structure, and relaxing or resizing it with learned potentials"}, "values": {"sites": {"Ir": {"isomer_shift_mm_per_s": 2.63, "quadrupole_splitting_mm_per_s": 3.64, "Vzz_1e21_V_per_m2": 21.2, "asymmetry": 0.84, "Vzz_axis": "at 90° to its shortest bond (to Hf)"}}}, "ground_state": {"method": "r²SCAN", "program": "dft", "energy_above_hull_meV_per_atom": 14, "magnetic_order": "none"}, "notes_on_the_results": {"notes": ["The parameters are for atoms at rest. Velocities are for the γ ray of 73 keV. The splitting has the sign of eQVzz, for the ground level's tabulated quadrupole moment Q of +751 mb (Stone, IAEA, INDC(NDS)-0833, 2021).", "By Löwdin's projections in the DFT code, Ir's d orbitals hold 8.02 electrons, and dxy + dx²−y² − (dxz + dyz)/2 − dz² is −0.02, with z along the axis of Vzz. These counts move charge from anions to cations, so they compare only between sites with like neighbours, and to about 0.03 electron. A positive imbalance makes Vzz more positive, but uneven p orbitals, which aren't counted, often outweigh it.", "The isomer shift is against Ir metal, from the density at the nucleus by a straight line that is fitted to the measured shifts of 7 sites. So few sites make the known error itself unsure, and five of them are complex ions, which we calculated in salts of our own choice."]}, "run_times": {"this_property": ["r²SCAN single point with electric field gradients (8 atoms, 2,912 k-points): 2.4 min on 16 vCPUs (Intel Xeon).", "r²SCAN single point with electric field gradients on a coarser k-mesh as a check (8 atoms, 1,386 k-points): 9.8 min on 4 vCPUs (Intel Xeon).", "r²SCAN single point (8 atoms, 640 k-points): 71 s on 16 vCPUs (Intel Xeon).", "Together these used 97 vCPU-minutes."]}}